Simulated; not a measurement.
{"capacitor": "A film of polar (Pca2₁) ZrO₂ (111), 6 cation planes thick, at the polar bulk's lattice, between Ag(111) electrodes", "model": "It's a periodic stack at 0 K, which starts as one domain with abrupt, coherent interfaces, though the search may move their outermost anions. One slab of the electrode joins the film's top to the next image's bottom, which shorts the capacitor. The cell's area is 45.7 Å², each plane has 4 of the film's cations, and the electrodes are strained onto it. Unless a change is named, the film starts stoichiometric, with each face ending in a whole plane of O, one for each outermost cation. Its polar axis is at about 55° to its normal. Polarisation is counted from the cubic fluorite's, with every O kept between its two planes of cations.", "method": "Plane-wave PAW DFT in VASP 6.6.1 at 520 eV, with 4 irreducible k-points, Gaussian smearing of 0.15 eV and no spin. For each face the learned potential PET-MAD proposed structures, from a basin-hopping search of the registry and the outermost atoms' places, at one orientation of the electrode. Where it found several low ones, they were ranked by three DFT steps each, in a film of 4 cation planes whose middle was held as in the bulk. The whole stack's atoms and its third cell vector were then relaxed in r²SCAN+rVV10, with PET-MAD proposing the steps. Every other method is a single point on that structure. A barrier is the distance from the Fermi level to the film's band edge, extrapolated to its outermost cations along the straight line of the electrostatic potential at its middle's atoms, whose slope is the field. In a polar (001) fluorite that line is fitted with a tail from each face, which falls to 31% a plane, so its field is the one that the middle would have without the faces' distortions. r²SCAN+rVV10's edges are those of a crystal that repeats the film's middle, on a Γ-centred mesh and without spin–orbit coupling. Each other method's edges are those, moved by its difference from r²SCAN+rVV10 in the bulk. r²SCAN+rVV10, PBEsol, LDA and RPBE, whose gaps are too small, are each self-consistent in the whole stack, as is TASK, whose gap is wider. The values with HSE06's edges keep r²SCAN+rVV10's potential and Fermi level in the stack. The polarisation is the Berry phase of the crystal that repeats the middle, and the displacement field adds the electrons' response to the film's field, by PBEsol's optical permittivity. A layer's offset is null where it lacks a fifth or more of the bulk's anions. A contact is a pair within 1.2 times the sum of its covalent radii, and isn't a bond where anions lie between two metals.", "known_errors": "These ideal interfaces miss our marks against measured ones, which are rough, oxidised and full of defects. Our 52 barriers with HSE06's edges are a mean of 0.6 eV (28%) off, counting three that we couldn't calculate as wholly wrong, and their changes between electrodes 0.47 eV (94%), with 71% of signs right. In GaN the Fermi level always came out too near the valence band, by up to 1.2 eV. In our own tests, HSE06 in the whole stack differed from its edges alone by a mean of 0.15 eV, and by up to 0.7 (25%). An electrode twice as thick moved two stacks' barriers by up to 0.07 eV (3%), and Quantum ESPRESSO matched VASP's PBEsol barriers to a mean of 0.01 eV (under 1%). The barriers' changes on switching also miss our mark. Eight are a mean of 0.7 eV (130%) from measured ones, which is worse than guessing no change. SrRuO₃'s screening length on BaTiO₃ is 2.1 and 3.4 times two measured ones. An electrode twice as thick moved two stacks' changes by 0.05 eV (14 and 10%). Faces of nearly the same energy can have very different barriers, and the search can miss a lower one. Between HfO₂, Hf₀.₅Zr₀.₅O₂ and ZrO₂ on one electrode, beyond the usual shift between those films, 30% of the barriers differed by over 0.25 eV (14% of their mean), and the worst by 2.5 eV, which can reverse the change on switching. So such a difference may come from the face that was found, and not from the film or electrode.", "numerical_checks": "The relaxation took 7 DFT points, and left a largest force of 0.020 eV/Å. A single point with spin ended with no moment over 0.05 µB. A finer k-mesh moves PBEsol's barriers by up to 0.037 eV (1.0% of its gap), and the voltage across the film from -0.470 to -0.476 V (by 1%).", "doubts": ["The electrode is strained by up to 6.2%."], "the_film's_bulk": {"lattice": "stress-free", "atoms_in_its_cell": 12, "that_cell's_r²SCAN+rVV10_edges_A": [5.269, 5.059, 5.081], "angles_deg": [90.0, 90.0, 90.0], "gaps_eV": {"r²SCAN+rVV10": 4.39, "PBEsol": 3.83, "LDA": 3.79, "RPBE": 3.93, "TASK": 5.1, "HSE06": 5.53}, "the_polar_phase's_r²SCAN+rVV10_polarisation_across_the_film_uC_per_cm2": 31.7, "its_PBEsol_optical_permittivity": 5.53}, "the_electrodes": {"crystal": "fcc Ag", "face": "Ag(111)", "r²SCAN+rVV10_bulk_a_b_c_A": [4.084, 4.084, 4.084], "principal_strains_to_fit_the_film_percent": [-3.7, -6.2], "atomic_planes": 5, "atoms_in_its_first_plane": {"Ag": 7}}, "on_switching": {"about": "The downward state is the upward one inverted. Each polarity has its own lowest interfaces, so these include any change in their bonding or registry, which a real electrode may not follow. The effective screening length is ε₀ times the barrier's change over the displacement field's, and is negative where that bonding outweighs the imperfect screening.", "either_electrode": {"electron_barrier_with_the_polarisation_pointing_away_less_towards_it_eV": {"r²SCAN+rVV10": 0.48, "PBEsol": 0.47, "LDA": 0.48, "RPBE": 0.45, "TASK": 0.55, "the_methods_agree_in_sign": "yes", "PBEsol_on_a_finer_k-mesh": 0.48}, "r²SCAN+rVV10_effective_screening_length_A": 0.087}}, "polarised_upwards": {"outcome": "It stays polar, with 82% of the bulk's polarisation across its middle.", "between_the_outermost_cation_planes_A": 14.84, "barriers_at_the_bottom_and_top_eV": {"HSE06's edges on r²SCAN+rVV10's line-up": {"for_electrons": [2.05, 1.57], "for_holes": [3.5, 3.98]}, "r²SCAN+rVV10": {"for_electrons": [1.64, 1.16], "for_holes": [2.77, 3.25]}, "PBEsol": {"for_electrons": [1.46, 0.99], "for_holes": [2.38, 2.85]}, "LDA": {"for_electrons": [1.43, 0.95], "for_holes": [2.38, 2.85]}, "RPBE": {"for_electrons": [1.46, 1.01], "for_holes": [2.48, 2.94]}, "TASK": {"for_electrons": [1.89, 1.34], "for_holes": [3.23, 3.77]}, "PBEsol_on_a_finer_k-mesh": {"for_electrons": [1.43, 0.96], "for_holes": [2.41, 2.89]}}, "upward_field_in_the_film_MV_per_cm": {"r²SCAN+rVV10": -3.2, "PBEsol": -3.2, "LDA": -3.2, "RPBE": -3.1, "TASK": -3.7}, "r²SCAN+rVV10_in_the_middle": {"upward_polarisation_of_its_structure_at_no_field_uC_per_cm2": 26.0, "upward_displacement_field_uC_per_cm2": 24.5, "strain_across_the_film_percent": 0.2}, "r²SCAN+rVV10_cation_planes_from_the_bottom": {"height_A": [0.0, 2.96, 5.93, 8.9, 11.87, 14.84], "cations'_offset_above_their_layer's_anions_A": [0.14, 0.15, 0.15, 0.15, 0.14, 0.16], "that_offset_in_the_bulk_A": [0.17, 0.17, 0.17, 0.17, 0.17, 0.17], "states_at_the_Fermi_level_per_eV_and_cation": [0.018, 0.001, 7.5e-05, 0.00016, 0.0032, 0.057], "cations'_mean_Bader_charge_e": [2.64, 2.69, 2.68, 2.68, 2.68, 2.6]}, "r²SCAN+rVV10_interfaces": {"bottom": {"outermost_cations_to_the_electrode's_first_plane_A": 3.28, "that_plane's_buckling_A": 0.28, "outermost_non-metals'_heights_beyond_those_cations_A": {"O": [0.71, 0.72, 0.91, 1.12]}, "contacts_from_the_film_to_the_electrode": [{"pair": "O–Ag", "per_nm2": 6.6, "shortest_and_mean_A": [2.25, 2.38]}, {"pair": "Zr–Ag", "per_nm2": 21.9, "shortest_and_mean_A": [3.35, 3.65]}], "Bader_charge_of_the_electrode's_nearer_half_e_per_nm2": 0.95, "outermost_non-metals'_mean_Bader_charges_e": {"O": -1.3}, "search": "PET-MAD relaxed 192 structures, and DFT tried 4. In J/m² over the chosen one they had 0.00, 0.01, 0.01, 0.02 in r²SCAN+rVV10, roughly, and 0.00, 0.00, 0.01, 0.02 on PET-MAD."}, "top": {"outermost_cations_to_the_electrode's_first_plane_A": 3.12, "that_plane's_buckling_A": 0.25, "outermost_non-metals'_heights_beyond_those_cations_A": {"O": [0.03, 0.59, 0.83, 0.88]}, "contacts_from_the_film_to_the_electrode": [{"pair": "O–Ag", "per_nm2": 4.4, "shortest_and_mean_A": [2.43, 2.43]}, {"pair": "Zr–Ag", "per_nm2": 24.1, "shortest_and_mean_A": [3.09, 3.53]}], "Bader_charge_of_the_electrode's_nearer_half_e_per_nm2": -0.61, "outermost_non-metals'_mean_Bader_charges_e": {"O": -1.32}, "search": "PET-MAD relaxed 192 structures, and DFT tried 4. In J/m² over the chosen one they had 0.01, 0.00, 0.01, 0.01 in r²SCAN+rVV10, roughly, and -0.00, 0.00, 0.01, 0.01 on PET-MAD."}}, "r²SCAN+rVV10_structure": {"formula": "O48Zr24Ag35", "cell_A": [[-3.504, 6.256, 0.0], [-7.305, 0.0, 0.0], [2.886, -1.999, 31.006]], "only_these_atoms_are_printed": "those from 0.7 Å inside the outermost cations' planes to 3.7 Å outside", "atoms_x_y_z_A": "Ag -6.72 0.06 -3.44; Ag -8.18 4.52 -3.33; Ag -6.13 2.74 -3.31; Ag -4.10 0.96 -3.26; Ag -5.56 5.42 -3.24; Ag -1.47 1.82 -3.21; Ag -3.52 3.65 -3.17; O -7.81 4.49 -1.12; O -1.05 1.52 -0.91; O -3.28 4.20 -0.72; O -5.48 1.13 -0.71; O -5.45 5.25 -0.15; Zr -10.78 6.23 -0.14; Zr -7.31 6.16 0.01; Zr -5.06 3.16 0.05; Zr -8.86 3.22 0.08; O -3.38 1.94 0.55; Zr -6.60 4.19 14.68; Zr -3.14 4.33 14.77; Zr -1.01 1.23 14.84; O -8.57 3.43 14.87; Zr -4.76 1.31 15.05; O -6.66 0.05 15.42; O -4.83 3.45 15.67; O -2.80 1.24 15.72; Ag -8.86 4.45 17.86; Ag -6.84 2.65 17.86; Ag -6.28 5.34 17.89; Ag -3.60 6.24 17.97; Ag -2.16 1.77 17.99; Ag -4.21 3.56 18.03; Ag -4.81 0.87 18.11"}}, "run_times": ["r²SCAN+rVV10 relaxation of the film's bulk crystal in VASP (12 atoms): 715 s on 32 vCPUs (AMD EPYC).", "r²SCAN+rVV10, PBEsol, LDA, RPBE, TASK band edges of the film's bulk crystal in VASP (12 atoms): 106 s on 32 vCPUs (AMD EPYC).", "HSE06 band edges of the film's bulk crystal in VASP (12 atoms): 2,530 s on 32 vCPUs (AMD EPYC).", "r²SCAN+rVV10 Berry phases and PBEsol optical permittivity of the film's bulk crystal in VASP (12 atoms): 964 s on 32 vCPUs (AMD EPYC).", "r²SCAN+rVV10 relaxation of an electrode's bulk crystal in VASP (4 atoms): 285 s on 16 vCPUs (AMD EPYC).", "search for an interface's structure with the learned potential PET-MAD, 2 runs (71 atoms): 280 to 448 s each on 32 vCPUs (AMD EPYC, Intel Xeon).", "first relaxation of a capacitor with the learned potential PET-MAD, 8 runs (83 to 107 atoms): 13 to 14 s each on 8 vCPUs (AMD EPYC).", "r²SCAN+rVV10 relaxation of a capacitor in VASP, with steps from PET-MAD, 8 runs (83 to 107 atoms): 1,149 to 3,145 s each on 32 vCPUs (AMD EPYC, Intel Xeon).", "r²SCAN+rVV10 single point of a capacitor in VASP, with Bader charges by critic2 (107 atoms): 831 s on 32 vCPUs (AMD EPYC).", "PBEsol, LDA, RPBE single points of a capacitor in VASP (107 atoms): 849 s on 32 vCPUs (AMD EPYC).", "PBEsol single point of a capacitor in VASP (107 atoms): 669 s on 32 vCPUs (AMD EPYC).", "r²SCAN+rVV10 single point of a capacitor with spin in VASP (107 atoms): 2,917 s on 32 vCPUs (AMD EPYC).", "TASK single point of a capacitor in VASP (107 atoms): 1,404 s on 32 vCPUs (AMD EPYC).", "r²SCAN+rVV10 band edges and Berry phase of a crystal that repeats the film's middle in VASP (12 atoms): 123 s on 32 vCPUs (AMD EPYC)."]}